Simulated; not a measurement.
{"material": "ZnS with Cd on 50% of the cation sites, stress-free", "series": ["ZnS with 24 X on cation sites, in a cell of 48 formula units, stress-free: the element X changes", "ZnS with n Cd on cation sites, in a cell of 48 formula units, stress-free: the number n changes"], "method": "Plane-wave PAW DFT in our DFT code, with static nuclei, in a neutral periodic cell of 48 formula units, Zn24Cd24S48. Structures were searched with the learned potential PET-MAD, which also proposed the steps, and relaxed on r²SCAN+rVV10's forces at the k-point (¼, ¼, ¼). Values in r²SCAN, PBEsol and LDA are each relaxed again in that functional, on its own lattice, and HSE06's are single points on the r²SCAN+rVV10 structures. Energies, gaps and charges are taken on four k-points that include Γ, after a search for lower electronic states, which also tries spin in the main method, and in the others if the gap is narrow. A gap is between the last filled and the first empty level there, a defect's included. The smooth cutoff is centred at 570 eV, or 510 eV in HSE06. The cell's size and c/a are free, and it keeps its hexagonal or cubic shape. The cations are in one fixed quasi-random arrangement. Coordinations are Hoppe's effective ones, with their weighted bond lengths. The layered structure is the wurtzite's own cell, relaxed with each column's mean buckling held at zero, so it needn't be a minimum. Rock salt and zinc blende have a quasi-random arrangement of their own. Two cells' levels are lined up by the mean electrostatic potential at their S atoms. There is no vibrational, surface or interface energy.", "known_errors": ["The checks against measurements give mean differences, for r²SCAN+rVV10 unless another method is named. Our marks were set beforehand. A value's is in brackets, and changes between compositions or stresses have to be within 50% of their size, with 80% going the right way.", "The lattice constant a, against AlScN and GaScN films: 0.8% off on 13 values (mark 1%); the changes are 31% off; 9 of 9 go the right way. This met our marks.", "The ratio c/a, against AlScN, AlBN, GaScN and ZnMgO films: 0.9% off on 20 values (mark 1.5%); the changes are 33% off; 12 of 12 go the right way. This met our marks.", "The HSE06 gap, against AlScN, AlBN, AlYN and ZnMgO films: 12% off on 13 values (mark 10%); the changes are 39% off; 7 of 8 go the right way. This missed our marks.", "The dopant's share past which rock salt is lower than wurtzite, against where it first appears in films: 33% off on 4 values (mark 25%). This missed our marks. It's 49% against 35 to 40% in AlScN, 37% against 58% in ZnMgO, and 19% against 30% in AlCrN.", "Other dopants weren't checked, nor the effects of vacancies or strain.", "VASP's r²SCAN+rVV10 differs by 1% on 7 energies (of 339 meV per formula unit on average).", "In undoped crystals, on 33 energies (of 350 meV per formula unit on average), the differences from the RPA are 3% for r²SCAN+rVV10, 5% for r²SCAN, 9% for PBEsol, 6% for LDA and 4% for HSE06.", "A doped cell's stress-free phases are searched twice, the second time harder. So a lower form may remain.", "Another quasi-random arrangement of the dopants changed 36 energies between phases by 5% on average, and 27 meV per formula unit at most."], "doubts": ["Some of these results are doubtful; see the notes after them."], "energy_over_the_wurtzite_phase_meV_per_formula_unit": {"layered hexagonal (held flat)": {"r²SCAN+rVV10": 254.9, "r²SCAN": 261.4, "PBEsol": 257.5, "LDA": 271.1, "HSE06": 265.9, "methods_agree_on_the_sign": "yes"}, "rock salt": {"r²SCAN+rVV10": 313.4, "LDA": 337.9, "HSE06": 415.4, "methods_agree_on_the_sign": "yes among these, but there is no value in r²SCAN and PBEsol"}, "zinc blende": {"r²SCAN+rVV10": -3.0, "r²SCAN": -2.6, "PBEsol": -3.9, "LDA": -5.3, "HSE06": -1.5, "methods_agree_on_the_sign": "too close to tell"}}, "lowest_of_these": {"r²SCAN+rVV10": "zinc blende", "r²SCAN": "zinc blende", "PBEsol": "zinc blende", "LDA": "zinc blende", "HSE06": "zinc blende or wurtzite (within 2 meV)"}, "changes": {"from": "ZnS, stress-free", "the layered hexagonal (held flat) phase's energy over the wurtzite phase's, in meV per formula unit": {"r²SCAN+rVV10": -94.8, "r²SCAN": -87.5, "PBEsol": -83.7, "LDA": -90.5, "HSE06": -69.2, "methods_agree_on_the_sign": "yes"}, "the zinc blende phase's energy over the wurtzite phase's, in meV per formula unit": {"r²SCAN+rVV10": 2.8, "r²SCAN": 2.7, "PBEsol": 1.7, "LDA": 1.6, "HSE06": 1.7, "methods_agree_on_the_sign": "too close to tell"}, "the wurtzite phase's gap, in eV": {"r²SCAN+rVV10": -0.75, "r²SCAN": -0.74, "PBEsol": -0.68, "LDA": -0.74, "HSE06": -0.81, "methods_agree_on_the_sign": "yes"}, "the wurtzite phase's last filled and first empty levels, in eV": {"HSE06": [-0.08, -0.89]}}, "phases": {"wurtzite": {"search": "PET-MAD relaxed 51 starts, of which 51 kept this phase, and r²SCAN+rVV10 refined 2.", "r²SCAN+rVV10": {"a_A": 3.963, "c_A": 6.476, "c_over_a": 1.634, "mean_u": 0.3753, "least_and_most_buckling_of_a_column_A": [0.71, 0.92], "volume_per_cation_site_A3": 44.04, "by_element": {"Zn": {"coordination": 4.0, "bond_A": 2.344, "bader_charge_e": 0.98}, "Cd": {"coordination": 4.0, "bond_A": 2.519, "bader_charge_e": 0.93}, "S": {"coordination": 3.9, "bond_A": 2.415, "bader_charge_e": -0.95}}}, "r²SCAN": {"a_A": 3.982, "c_A": 6.502}, "PBEsol": {"a_A": 3.95, "c_A": 6.454}, "LDA": {"a_A": 3.903, "c_A": 6.387}, "gap_eV": {"r²SCAN+rVV10": 2.03, "r²SCAN": 2.04, "PBEsol": 1.48, "LDA": 1.45, "HSE06": 2.69}}, "layered hexagonal (held flat)": {"r²SCAN+rVV10": {"a_A": 4.162, "c_A": 5.76, "c_over_a": 1.384, "mean_u": 0.5, "least_and_most_buckling_of_a_column_A": [0.0, 0.0], "volume_per_cation_site_A3": 43.21, "by_element": {"Zn": {"coordination": 3.4, "bond_A": 2.336, "bader_charge_e": 1.0}, "Cd": {"coordination": 4.3, "bond_A": 2.569, "bader_charge_e": 0.98}, "S": {"coordination": 3.6, "bond_A": 2.433, "bader_charge_e": -0.99}}}, "r²SCAN": {"a_A": 4.168, "c_A": 5.851}, "PBEsol": {"a_A": 4.156, "c_A": 5.696}, "LDA": {"a_A": 4.112, "c_A": 5.619}, "gap_eV": {"r²SCAN+rVV10": 1.75, "r²SCAN": 1.84, "PBEsol": 1.19, "LDA": 1.07, "HSE06": 2.42}, "last_filled_and_first_empty_levels'_shifts_from_the_wurtzite_phase_eV": {"HSE06": [-0.09, -0.36]}}, "rock salt": {"search": "PET-MAD relaxed 43 starts, of which 7 kept this phase, and r²SCAN+rVV10 refined 3.", "r²SCAN+rVV10": {"a_A": 5.347, "volume_per_cation_site_A3": 38.21, "by_element": {"Zn": {"coordination": 4.1, "bond_A": 2.411, "bader_charge_e": 0.99}, "Cd": {"coordination": 5.5, "bond_A": 2.679, "bader_charge_e": 1.0}, "S": {"coordination": 4.5, "bond_A": 2.524, "bader_charge_e": -1.0}}}, "LDA": {"a_A": 5.252}, "gap_eV": {"r²SCAN+rVV10": 1.49, "LDA": 0.97, "HSE06": 2.04}, "last_filled_and_first_empty_levels'_shifts_from_the_wurtzite_phase_eV": {"HSE06": [0.14, -0.51]}}, "zinc blende": {"search": "PET-MAD relaxed 51 starts, of which 51 kept this phase, and r²SCAN+rVV10 refined 2.", "r²SCAN+rVV10": {"a_A": 5.604, "volume_per_cation_site_A3": 44.01, "by_element": {"Zn": {"coordination": 4.0, "bond_A": 2.342, "bader_charge_e": 0.97}, "Cd": {"coordination": 4.0, "bond_A": 2.519, "bader_charge_e": 0.93}, "S": {"coordination": 3.8, "bond_A": 2.414, "bader_charge_e": -0.95}}}, "r²SCAN": {"a_A": 5.629}, "PBEsol": {"a_A": 5.586}, "LDA": {"a_A": 5.522}, "gap_eV": {"r²SCAN+rVV10": 1.97, "r²SCAN": 1.98, "PBEsol": 1.42, "LDA": 1.4, "HSE06": 2.63}, "last_filled_and_first_empty_levels'_shifts_from_the_wurtzite_phase_eV": {"HSE06": [-0.02, -0.07]}}}, "r²SCAN+rVV10_structure_of_the_wurtzite_phase": {"cell_A": [[11.89, 0.0, 0.0], [0.0, 13.729, 0.0], [0.0, 0.0, 12.951]], "fractional_positions": {"Zn": "0.9944 0.0086 0.0007; 0.1613 0.2448 0.9956; 0.9921 0.0063 0.5002; 0.1581 0.2507 0.5031; 0.9949 0.1722 0.7500; 0.1577 0.4115 0.7475; 0.9957 0.6663 0.2586; 0.9922 0.4960 0.5066; 0.9942 0.6585 0.7428; 0.3343 0.1730 0.2551; 0.5055 0.4137 0.2530; 0.5073 0.2509 0.4954; 0.5064 0.9229 0.2555; 0.5076 0.9183 0.7474; 0.8341 0.2498 0.9872; 0.6737 0.0024 0.5002; 0.8341 0.2498 0.5084; 0.6710 0.1661 0.7425; 0.8315 0.4158 0.7464; 0.6692 0.4963 0.9960; 0.8343 0.9145 0.2587; 0.6743 0.4969 0.5025; 0.8345 0.7470 0.4996; 0.6752 0.6634 0.7483", "Cd": "0.9973 0.1681 0.2501; 0.1624 0.4112 0.2515; 0.9940 0.4935 0.9949; 0.1563 0.7530 0.0033; 0.1642 0.9233 0.2480; 0.1564 0.7520 0.4982; 0.1600 0.9196 0.7533; 0.3376 0.0046 0.0069; 0.5049 0.2512 0.0030; 0.3360 0.0099 0.4952; 0.3324 0.1667 0.7435; 0.5051 0.4145 0.7444; 0.3285 0.4925 0.0026; 0.5074 0.7489 0.9957; 0.3356 0.6673 0.2517; 0.3341 0.4900 0.4969; 0.5100 0.7544 0.5057; 0.3332 0.6659 0.7486; 0.6733 0.0023 0.0014; 0.6718 0.1656 0.2539; 0.8289 0.4190 0.2530; 0.8371 0.7491 0.0038; 0.6659 0.6670 0.2511; 0.8340 0.9151 0.7420", "S": "0.9846 0.9973 0.1813; 0.1749 0.2414 0.1771; 0.9950 0.1692 0.4451; 0.1496 0.4112 0.4457; 0.9978 0.0157 0.6799; 0.1542 0.2518 0.6837; 0.9977 0.1679 0.9333; 0.1623 0.4021 0.9289; 0.9982 0.5105 0.1885; 0.1545 0.7461 0.1979; 0.9874 0.6557 0.4383; 0.1537 0.9281 0.4430; 0.9963 0.4952 0.6884; 0.1521 0.7454 0.6923; 0.9982 0.6614 0.9215; 0.1561 0.9283 0.9481; 0.3467 0.0094 0.2025; 0.4952 0.2527 0.1975; 0.3311 0.1869 0.4370; 0.5171 0.4128 0.4353; 0.3429 0.9903 0.6891; 0.5113 0.2434 0.6758; 0.3262 0.1746 0.9373; 0.5088 0.4219 0.9371; 0.3433 0.4919 0.1976; 0.5004 0.7656 0.1906; 0.3354 0.6677 0.4463; 0.5137 0.9257 0.4345; 0.3207 0.4900 0.6919; 0.5151 0.7529 0.7004; 0.3293 0.6663 0.9434; 0.5033 0.9201 0.9267; 0.6724 0.9908 0.1955; 0.8326 0.2534 0.1682; 0.6735 0.1668 0.4485; 0.8332 0.4110 0.4480; 0.6611 0.0050 0.6812; 0.8326 0.2522 0.6892; 0.6754 0.1703 0.9240; 0.8213 0.4096 0.9275; 0.6559 0.4972 0.1771; 0.8427 0.7546 0.1979; 0.6779 0.6582 0.4447; 0.8346 0.9144 0.4422; 0.6776 0.5042 0.6824; 0.8352 0.7404 0.6809; 0.6737 0.6545 0.9298; 0.8458 0.9197 0.9355"}}, "notes_on_the_results": {"doubts": ["In r²SCAN, the rock salt phase distorted past our own limit of 0.40 Å rms. It ended 0.50 Å rms from that lattice's sites.", "In PBEsol, the rock salt phase distorted past our own limit of 0.40 Å rms. It ended 0.42 Å rms from that lattice's sites."]}, "run_times": ["one phase's search with PET-MAD, and its r²SCAN+rVV10 relaxations in our DFT code, 6 runs (96 atoms): 155 to 835 s each on 8 vCPUs (AMD EPYC 9755, Intel Xeon).", "one route's r²SCAN+rVV10 relaxations and elastic bands in our DFT code, with starts and steps from PET-MAD (96 atoms): 1,142 s on 8 vCPUs (AMD EPYC 9755).", "r²SCAN+rVV10 single points in our DFT code, with a search for lower electronic states and Bader charges (96 atoms): 1,138 s on 8 vCPUs (AMD EPYC 9755).", "the phases, bands and saddle relaxed again in r²SCAN, in our DFT code, with steps from PET-MAD (96 atoms): 1,386 s on 8 vCPUs (AMD EPYC 9755).", "r²SCAN single points in our DFT code, with a search for lower electronic states (96 atoms): 238 s on 8 vCPUs (AMD EPYC 9755).", "the phases, bands and saddle relaxed again in PBEsol, in our DFT code, with steps from PET-MAD (96 atoms): 865 s on 8 vCPUs (AMD EPYC 9755).", "PBEsol single points in our DFT code, with a search for lower electronic states (96 atoms): 180 s on 8 vCPUs (AMD EPYC 9755).", "the phases, bands and saddle relaxed again in LDA, in our DFT code, with steps from PET-MAD (96 atoms): 1,125 s on 8 vCPUs (AMD EPYC 9755).", "LDA single points in our DFT code, with a search for lower electronic states (96 atoms): 200 s on 8 vCPUs (AMD EPYC 9755).", "HSE06 single points in our DFT code, with a search for lower electronic states (96 atoms): 92 s on one H100."]}